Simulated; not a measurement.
{"formula": "LuNbO4", "space_group": "P2/c", "property": "point defect", "of": {"defect": "Ti on Nb's site"}, "method": {"name": "HSE06 supercell at one k-point, with the atoms held where r²SCAN left them after a search in PBEsol, and corrected for its size", "program": "VASP 6.6.1, with our DFT code for the band gap and the permittivities, and pydefect 0.10.1 for the correction", "known_error": "Only two deep acceptors' levels were checked, which were 0.06 and 0.13 eV deeper than measured; it binds localised holes less deeply than our study in r²SCAN, by up to 2 eV in the widest gaps."}, "notes": ["Charges from +1 to −1 were calculated, in a supercell of 96 atoms whose images lie 10.7 Å apart. There, at one mean-value k-point, away from Γ, VASP relaxed eleven defect structures with PBEsol, and then, with r²SCAN, the best at each charge that the defect held. A relaxation stops, often at its first step in the second functional, once it is predicted to gain under 4 meV more in the first or 8 meV in the second, and that gain is counted. One that runs out of steps may have up to 50 meV left. The size correction (after Kumagai and Oba) uses a static permittivity of 15 to 23 by axis.", "VASP then ran HSE06 on four of the defect's structures and on the perfect cell, with the atoms held. Those are the states that were stable in r²SCAN or might become so, with any other spin that lay lowest in PBEsol but that neither of the two could hold, and the hybrid hasn't tested any other charge. The valence-band top is the perfect cell's highest level, moved by r²SCAN's step from its k-point to the true top, and the gap of 5.0 eV is HSE06's by our DFT code.", "Where Ti has a partly filled d or f shell, its levels are less sure, since its structures and spins come from semilocal functionals, and a hybrid too can misplace such a shell.", "This Ti has no valence electron left to give once the defect's charge is −1, so at +1 the further holes are on the host's atoms. Only the nearest neighbours are listed, so longer bonds may be left out.", "In such a compound of Nb, HSE06's gap may be too wide as well as too narrow, and the levels' depths err with it.", "The remaining notes are on the crystal's structure and ground state.", "In a wide-gap oxide of Ti, V, Nb, Ta, Mo or W, the gap in r²SCAN is typically 0 to 15% below the measured edge of absorption, by our tests."], "caution": "Some of these results are doubtful; see the notes after them.", "values": {"host_band_gap_eV": 4.97, "stable_charges": [1, -1], "transition_levels": [{"charges": "+1/-1", "above_valence_band_eV": 1.07, "below_conduction_band_eV": 3.9}]}, "structure": {"cell": {"a": 5.051, "b": 5.358, "c": 5.246, "beta": 95.29}, "sites": [["Lu", "2e", 0, 0.2409, 0.25], ["Nb", "2f", 0.5, 0.7088, 0.25], ["O", "4g", 0.2503, 0.0744, 0.5891], ["O", "4g", 0.2605, 0.4403, 0.9799]], "relaxed_in": "r²SCAN", "starting_structure": "a calculated one from the Materials Project"}, "ground_state": {"method": "r²SCAN", "program": "our DFT code", "energy_above_hull_meV_per_atom": 0, "magnetic_order": "none"}, "notes_on_the_results": {"notes": ["As the Fermi level rises through the gap, the defect's charge goes from +1 to −1. (+1/−1) lies 1.07 eV above the valence-band top and 3.90 eV below the conduction-band bottom. It takes more than one electron at once (negative U), and there the charge 0 lies 0.12 eV higher.", "Counting from the valence-band top, the study from r²SCAN's energies, in the same gap, has (+1/0) unsettled at 0.83 eV; (0/−1) at 1.04 eV. That study's energy at a charge of 0 isn't plain r²SCAN's, whose self-interaction tends to spread a carrier. The trapped hole's energy is taken from its orbital, as calculated in the same structure without that carrier.", "At a charge of −1, it has 4 O at 1.83 to 1.95 Å, where Nb had 4 O at 1.86 to 1.96 Å. At a charge of +1, it has 6 O at 1.88 to 2.00 Å, where Nb had 4 O at 1.86 to 1.96 Å, and lies 0.3 Å off the site, and 2 O atoms have moved 0.8 Å off their sites, and two O have formed a bond of 1.50 Å.", "At a charge of +1, HSE06 leaves a force of 0.7 eV/Å, net of any in the perfect cell, on an atom, so that state might gain up to some tenths of an eV by relaxing. With self-interaction taken out, the study in r²SCAN traps a hole 1.04 eV from the valence-band top, at a charge of 0. Methods can differ by half an eV or more on such a carrier, even on one structure.", "Another form of this crystal is 5 meV per atom lower, so this one may be unstable to a distortion that this supercell can't hold."]}, "run_times": {"this_property": ["Our DFT code, r²SCAN single point (12 atoms, 72 k-points): 8 s on 4 vCPUs (Intel Xeon).", "Our DFT code, HSE06 single point with band energies (12 atoms, 40 k-points, bands at 3 k-points): 52 s on 16 vCPUs (AMD EPYC).", "Our DFT code, r²SCAN single point with band energies (12 atoms, 160 k-points, bands at 4 k-points): 13 s on 4 vCPUs (Intel Xeon).", "Our DFT code, r²SCAN DFPT Γ-point phonons, permittivity and Born charges with their ground state (12 atoms, 72 k-points, further k-points of its own for the field's response): 25 s on 16 vCPUs (AMD EPYC).", "pydefect, finite-size charge corrections, 20 runs: 2 to 5 s each on 4 vCPUs, summing to 54 s.", "Its runs, timed or not, include those on the perfect crystal, and the semilocal search for the defect's structures."]}}